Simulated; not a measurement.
{"series": "S in place of Ni at the grain boundaries of NiAl (CsCl type)", "what_changes": "the boundary", "about": "These values are gathered from the members' own records, and the series may have further members that aren't given here. A pair of members is compared in the methods that have both. The methods disagree on it if two put it in opposite orders, each by more than any stated margin, and it's otherwise too close to tell if one is within that margin. Signs are counted likewise. A percentage is null where the mean size is within the margin. Agreement between methods doesn't show that they're right.", "quantities": [{"quantity": "segregation energy, in eV: the guest's lowest form at the boundary less its lowest in the bulk, so negative where it's bound", "methods_and_checks": ["r²SCAN relaxations, from a learned potential's search, with the other methods as single points on those structures, scaled to their own lattices. They're at 0 K, with one guest in a small periodic cell. A guest is kept to its named sort of site, in the bulk too, though it may prefer another. In our tests on 6 cases in conducting compounds, twice the area moved the lowest segregation energy by 0.03 eV on average (3% of the mean size, and at most 0.05 eV), and the change in the work of separation by 0.02 eV on average (2% of the mean size, and at most 0.03 eV). Harder searches on other potentials found a form over 0.05 eV lower, in the bulk or at the boundary, in 1 of 20 random cases, and on the faces in 1 of 20. The wider cells were of NiAl, RuAl and TiN, the searches were in those, ZrN and TaN, and neither had a silicide or an antisite. Too few measurements could be compared to pass or fail our segregation energies in conducting compounds. Against the only one, a loosely measured free energy in NiAl, r²SCAN bound the guest too strongly, by 438% of the measured size."], "members": [{"member": "Σ3 (112)[1-10] symmetric tilt boundary", "r²SCAN": -0.79, "PBEsol": -0.7, "RPBE": -0.63}, {"member": "Σ3 (111)[1-10] symmetric tilt boundary", "r²SCAN": -1.56, "PBEsol": -1.36, "RPBE": -1.31}, {"member": "Σ7 (321)[-111] symmetric tilt boundary", "r²SCAN": -1.66, "PBEsol": -1.44, "RPBE": -1.36}, {"member": "Σ5 (210)[001] symmetric tilt boundary", "r²SCAN": -1.49, "PBEsol": -1.33, "RPBE": -1.23}, {"member": "Σ9 (221)[1-10] symmetric tilt boundary", "r²SCAN": -1.28, "PBEsol": -1.06, "RPBE": -1.03}, {"member": "Σ5 (310)[001] symmetric tilt boundary", "r²SCAN": -1.99, "PBEsol": -1.69, "RPBE": -1.54}], "agreement": {"margin": 0.05, "all methods": {"on_each_member's_sign": {"agree": 6, "disagree": 0}, "on_each_pair's_order": {"agree": 13, "disagree": 0, "too_close_to_tell": 2}}, "PBEsol against r²SCAN": {"on_each_member's_sign": {"agree": 6, "disagree": 0}, "on_each_pair's_order": {"agree": 14, "disagree": 0, "too_close_to_tell": 1}, "mean_difference": 0.198, "mean_absolute_difference_as_percent_of_the_mean_size": 13.6, "mean_absolute_difference_in_changes_between_members_as_percent_of_their_mean_size": 17.3}, "RPBE against r²SCAN": {"on_each_member's_sign": {"agree": 6, "disagree": 0}, "on_each_pair's_order": {"agree": 14, "disagree": 0, "too_close_to_tell": 1}, "mean_difference": 0.278, "mean_absolute_difference_as_percent_of_the_mean_size": 19.0, "mean_absolute_difference_in_changes_between_members_as_percent_of_their_mean_size": 22.3}}}, {"quantity": "change in the ideal work of separation, in eV for each guest, when the boundary is parted into two free faces, with the guest in its lowest form on or just under either face", "methods_and_checks": ["r²SCAN relaxations, from a learned potential's search, with the other methods as single points on those structures, scaled to their own lattices. They're at 0 K, with one guest in a small periodic cell. A guest is kept to its named sort of site, in the bulk too, though it may prefer another. In our tests on 6 cases in conducting compounds, twice the area moved the lowest segregation energy by 0.03 eV on average (3% of the mean size, and at most 0.05 eV), and the change in the work of separation by 0.02 eV on average (2% of the mean size, and at most 0.03 eV). Harder searches on other potentials found a form over 0.05 eV lower, in the bulk or at the boundary, in 1 of 20 random cases, and on the faces in 1 of 20. The wider cells were of NiAl, RuAl and TiN, the searches were in those, ZrN and TaN, and neither had a silicide or an antisite. Too few measurements could be compared to pass or fail our changes to cohesion in conducting compounds. r²SCAN had the right sign for 0 of 2 guests that mechanical tests find to strengthen NiAl's boundaries, or for 2 of 2 with the guest left where the cut finds it. No other compound was checked."], "members": [{"member": "Σ3 (112)[1-10] symmetric tilt boundary", "r²SCAN": -3.34, "PBEsol": -2.95, "RPBE": -2.91}, {"member": "Σ3 (111)[1-10] symmetric tilt boundary", "note": "So its faces are metastable, and the value of a guest that disturbs them is unsure by up to about 0.7 eV.", "r²SCAN": -3.38, "PBEsol": -3.06, "RPBE": -2.94}, {"member": "Σ7 (321)[-111] symmetric tilt boundary", "r²SCAN": -2.36, "PBEsol": -2.05, "RPBE": -2.14}, {"member": "Σ5 (210)[001] symmetric tilt boundary", "note": "In r²SCAN, on the faces, the cell without the guest is magnetic, which may be an artefact.", "r²SCAN": -3.17, "PBEsol": -2.9, "RPBE": -2.72}, {"member": "Σ9 (221)[1-10] symmetric tilt boundary", "r²SCAN": -3.54, "PBEsol": -3.17, "RPBE": -3.16}, {"member": "Σ5 (310)[001] symmetric tilt boundary", "note": "In r²SCAN, on the faces, the cell without the guest is magnetic, which may be an artefact.", "r²SCAN": -2.68, "PBEsol": -2.5, "RPBE": -2.54}], "agreement": {"margin": 0.05, "all methods": {"on_each_member's_sign": {"agree": 6, "disagree": 0}, "on_each_pair's_order": {"agree": 13, "disagree": 0, "too_close_to_tell": 2}}, "PBEsol against r²SCAN": {"on_each_member's_sign": {"agree": 6, "disagree": 0}, "on_each_pair's_order": {"agree": 13, "disagree": 0, "too_close_to_tell": 2}, "mean_difference": 0.307, "mean_absolute_difference_as_percent_of_the_mean_size": 10.0, "mean_absolute_difference_in_changes_between_members_as_percent_of_their_mean_size": 16.6}, "RPBE against r²SCAN": {"on_each_member's_sign": {"agree": 6, "disagree": 0}, "on_each_pair's_order": {"agree": 14, "disagree": 0, "too_close_to_tell": 1}, "mean_difference": 0.343, "mean_absolute_difference_as_percent_of_the_mean_size": 11.2, "mean_absolute_difference_in_changes_between_members_as_percent_of_their_mean_size": 27.7}}}]}